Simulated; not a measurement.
{"formula": "SnC2O4", "space_group": "C2/c", "property": "Seebeck coefficient against doping and temperature", "of": {"carriers": "holes"}, "method": {"name": "Boltzmann equation at a constant relaxation time, on r²SCAN's bands with spin–orbit coupling and without rVV10", "program": "The DFT code and BoltzTraP2 26.3.1", "known_error": "In our only tests with gaps over 1 eV in r²SCAN, on three oxides and TiCoSb, whose gaps reach 2.2 eV, it fell short of all 14 measured coefficients, typically by a third."}, "notes": ["BoltzTraP2 interpolated the bands from 404 k-points that symmetry leaves distinct, and misses further points near the edges by about 1 meV.", "Each mass is that of one parabolic band with as many holes and the same conductivity or Seebeck coefficient.", "The values without an axis are for grains of all orientations side by side. In so low a symmetry the axes are the conductivity's principal ones, which are found anew at each doping and temperature.", "While one sign of carrier conducts, the coefficient depends on how the relaxation time changes with energy, and not on its length. The second set of values has scattering in proportion to the density of states, which in doped crystals missed measurements by more, nearly always falling short, and sometimes had the wrong sign.", "Doping only moves the Fermi level in the static crystal's bands, which is crude at 10²¹ per cm³. Phonon drag and polarons are left out, and whether the crystal can be so doped or so heated isn't calculated.", "The remaining notes are on the crystal's structure and ground state.", "The gap in r²SCAN+rVV10 is typically 20 to 30% too narrow, by our tests."], "caution": "Some of these results are doubtful; see the notes after them.", "values": {"net_doping_per_cm3": [1e+18, 1e+19, 1e+20, 1e+21], "seebeck_coefficient_microvolt_per_K": {"300 K": [728, 530, 332, 140], "600 K": [783, 584, 386, 186], "900 K": [805, 607, 408, 207]}, "seebeck_coefficient_with_scattering_by_density_of_states_microvolt_per_K": {"300 K": [709, 511, 315, 134], "600 K": [785, 587, 389, 194], "900 K": [816, 618, 419, 221]}, "seebeck_coefficient_by_axis_microvolt_per_K": {"best conducting": {"300 K": [722, 524, 326, 133], "600 K": [775, 576, 378, 179], "900 K": [797, 599, 400, 199]}, "second": {"300 K": [770, 572, 374, 175], "600 K": [821, 622, 423, 221], "900 K": [841, 643, 444, 242]}, "third": {"300 K": [784, 586, 387, 187], "600 K": [820, 621, 422, 217], "900 K": [830, 631, 432, 228]}}, "conductivity_over_relaxation_time_1e18_per_ohm_m_s": {"300 K": [0.015, 0.14, 1.4, 13], "600 K": [0.013, 0.13, 1.2, 12], "900 K": [0.011, 0.11, 1.1, 11]}, "conductivity_over_relaxation_time_by_axis_1e18_per_ohm_m_s": {"best conducting": {"300 K": [0.038, 0.38, 3.8, 34], "600 K": [0.031, 0.31, 3.1, 29], "900 K": [0.027, 0.27, 2.6, 25]}, "second": {"300 K": [0.0031, 0.031, 0.32, 3.5], "600 K": [0.0037, 0.037, 0.38, 3.9], "900 K": [0.0039, 0.039, 0.4, 4.0]}, "third": {"300 K": [0.0022, 0.022, 0.22, 2.6], "600 K": [0.0028, 0.028, 0.28, 3.0], "900 K": [0.0028, 0.028, 0.29, 2.9]}}, "fermi_level_below_the_valence_band_top_eV": {"300 K": [-0.16, -0.1, -0.04, 0.03], "600 K": [-0.37, -0.25, -0.13, 0.0], "900 K": [-0.59, -0.41, -0.23, -0.04]}, "conductivity_mass_in_electron_masses": {"300 K": [1.9, 1.9, 2.0, 2.1], "600 K": [2.2, 2.2, 2.3, 2.4], "900 K": [2.5, 2.5, 2.5, 2.6]}, "seebeck_mass_in_electron_masses": {"300 K": [6.2, 6.2, 6.1, 5.5], "600 K": [4.7, 4.7, 4.7, 4.3], "900 K": [3.7, 3.7, 3.7, 3.4]}, "highest_power_factor_over_relaxation_time_1e10_W_per_m_K2_s": {"300 K": 27, "600 K": 42, "900 K": 46}, "doping_at_that_power_factor_per_cm3": {"300 K": 7e+20, "600 K": 1e+21, "900 K": 1e+21}, "seebeck_coefficient_at_that_power_factor_microvolt_per_K": {"300 K": 171, "600 K": 186, "900 K": 207}, "gap_of_these_bands_eV": 2.84}, "structure": {"cell": {"a": 10.261, "b": 5.421, "c": 8.166, "beta": 124.76}, "sites": [["Sn", "4e", 0, 0.1245, 0.25], ["C", "8f", 0.1975, 0.2979, 0.0327], ["O", "8f", 0.066, 0.1904, 0.9596], ["O", "8f", 0.2482, 0.4735, 0.152]], "relaxed_in": "r²SCAN+rVV10", "starting_structure": "a calculated one from the Materials Project"}, "ground_state": {"method": "r²SCAN+rVV10", "program": "dft", "energy_above_hull_meV_per_atom": 170, "magnetic_order": "none"}, "notes_on_the_results": {"notes": ["The bands have a gap of 2.84 eV, against a gap of 2.84 eV without spin–orbit coupling.", "Within 0.3 eV of their top, the valence bands have maxima at the zone-boundary point k = (1, 0, 0) (one valley). Here k is in the reciprocal axes of the conventional cell. Valleys with a barrier of under 15 meV between them count as one.", "The highest power factor is sought among the dopings of 10¹⁷ to 10²¹ per cm³ that give the coefficient the carriers' own sign, and leave the Fermi level within 0.5 eV of the gap. At 600 and 900 K it is still rising at one of those limits."]}, "run_times": {"this_property": ["r²SCAN single point (14 atoms, 60 k-points): 7 s on 4 vCPUs (AMD EPYC).", "r²SCAN single point (14 atoms, 240 k-points): 8 s on 16 vCPUs (AMD EPYC).", "r²SCAN single point with band energies (14 atoms, 60 k-points, bands at 107 k-points): 8 s on 16 vCPUs (AMD EPYC).", "r²SCAN single point with band energies, 2 runs (14 atoms, 60 k-points): 9 s (bands at 15 k-points) and 13 s (bands at 39 k-points) on 4 vCPUs (AMD EPYC).", "r²SCAN+SOC single point with band energies, 3 runs (14 atoms, 60 k-points): from 11 s (bands at 69 k-points) to 42 s (bands at 283 k-points) on 16 vCPUs (AMD EPYC), summing to 71 s.", "BoltzTraP2, band interpolation and Boltzmann transport (14 atoms, 4 bands, 404 irreducible k-points): 6 s on 4 vCPUs (AMD EPYC).", "BoltzTraP2, band interpolation and search for valleys (14 atoms, 4 bands, 404 irreducible k-points): 4 s on 4 vCPUs (AMD EPYC).", "Together these used 26 vCPU-minutes."]}}